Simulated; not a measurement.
{"formula": "Mg2PtCu", "space_group": "Pmmm", "property": "relaxed structure and formation energy", "method": {"name": "r²SCAN", "program": "our DFT code", "known_error": "On alloys and other crystals with few anions or none in our tests, it missed measured formation enthalpies by 0.05 eV per atom and volumes by 1.5% on average. Its competing phases and elements may have used any of our builds. Put on one zero, their energies agreed within 0.13 meV per atom in nine of ten, but about one magnetic run in fifty ended in another state."}, "notes": ["A learned potential took the relaxation's first steps, and DFT finished it. No distortion of lower symmetry was looked for, except any that an order of spins or orbitals brings, so the crystal may be unstable against one.", "The values with spin–orbit coupling rest on a further run, with no atom moved. All the others leave it out. In our tests on six compounds, our DFT code and VASP differed by 0.01 eV per atom on average in the coupling's effect on the formation energy.", "The hull is built from a list of measured and predicted phases of these elements, in the same method. Most of those were relaxed by a learned potential and then loosely by DFT, which in a few left the potential's cell as it was.", "In our tests the cohesive energies of 22 transition metals missed by 0.4 eV per atom on average, and a compound carries its elements' errors in proportion.", "The states at the Fermi level are averaged over about 0.1 eV.", "The formation energy is relative to hcp Mg, fcc Pt and fcc Cu."], "structure": {"cell": {"a": 3, "b": 3.379, "c": 6.069}, "sites": [["Mg", "2q", 0, 0, 0.2481], ["Pt", "1f", 0.5, 0.5, 0], ["Cu", "1h", 0.5, 0.5, 0.5]], "relaxed_in": "r²SCAN", "before_relaxation": {"source": "a calculated one from the Alexandria database", "space_group": "Pmmm", "cell": {"a": 2.954, "b": 3.62, "c": 5.919}, "sites": [["Mg", "2q", 0, 0, 0.2467], ["Pt", "1f", 0.5, 0.5, 0], ["Cu", "1h", 0.5, 0.5, 0.5]]}}, "values": {"formation_energy_eV_per_atom": -0.484, "energy_above_hull_meV_per_atom": 75, "cohesive_energy_eV_per_atom": 3.73, "band_gap_eV": 0.0, "states_at_fermi_level_per_eV_per_atom": 0.28, "unenhanced_sommerfeld_coefficient_mJ_per_K2_per_mol_of_atoms": 0.67, "density_g_per_cm3": 8.29, "volume_Å3_per_atom": 15.38, "magnetic_order": "none", "formation_energy_with_spin_orbit_eV_per_atom": -0.463, "band_gap_with_spin_orbit_eV": 0.0, "states_at_fermi_level_with_spin_orbit_per_eV_per_atom": 0.29, "dimensions_of_bonding": 3, "is_polar": false, "nearest_neighbours_Å": {"Mg–Pt": 2.72, "Mg–Cu": 2.73}, "neighbours": {"Mg": "4 Pt at 2.72 Å, 4 Cu at 2.73 Å and 4 Mg (2 at 3.00, 1 at 3.01 and 1 at 3.06 Å)", "Pt": "8 Mg at 2.72 Å, 2 Pt at 3.00 Å and 2 Cu at 3.03 Å", "Cu": "8 Mg at 2.73 Å, 2 Cu at 3.00 Å and 2 Pt at 3.03 Å"}, "lowest_mixture_of_other_formulas": [{"formula": "Mg2Pt", "space_group": "I4/mcm", "share_of_atoms": 0.5, "formation_energy_eV_per_atom": -0.739, "structure_is_from": "the Materials Project"}, {"formula": "Mg2PtCu3", "space_group": "R-3m", "share_of_atoms": 0.5, "formation_energy_eV_per_atom": -0.379, "structure_is_by_analogy": true}], "energy_above_that_mixture_meV_per_atom": 75}, "notes_on_the_results": {"notes": ["Another structure of this formula, one built by analogy with a form of Mg₂PtAg, in space group Fm-3m, lies 46 meV per atom below the crystal. That structure has a formation energy of −0.530 eV per atom and 15.3 Å³ per atom, and is listed with 4 atoms in its primitive cell. On its own mesh of k-points, that structure's gap is zero in r²SCAN.", "No lower state came from starting with parallel spins."]}, "run_times": {"relaxation_and_ground_state": ["The learned potential PET-MAD, first guess at the structure, which DFT may not use (4 atoms): 9 s on 4 vCPUs (AMD EPYC).", "Our DFT code, r²SCAN single point, 4 runs (4 atoms): from 6 s (144 k-points, spin-polarised) to 11 s (500 k-points, spin-polarised, light settings) on 4 vCPUs (Intel Xeon), summing to 32 s.", "Our DFT code, r²SCAN relaxation (4 atoms, 600 k-points, 6 steps): 16 s on 4 vCPUs (Intel Xeon).", "Our DFT code, r²SCAN relaxation (4 atoms, 3,328 k-points, 8 steps): 14 s on 16 vCPUs (Intel Xeon).", "Our DFT code, r²SCAN single point with band energies (4 atoms, 700 k-points, bands at 559 k-points): 13 s on 4 vCPUs (Intel Xeon).", "Our DFT code, r²SCAN single point with density of states (4 atoms, 2,744 k-points): 36 s on 4 vCPUs (Intel Xeon).", "Our DFT code, r²SCAN+SOC single point with density of states (4 atoms, 2,744 k-points): 38 s on 16 vCPUs (Intel Xeon).", "Together these used 21 vCPU-minutes."]}}